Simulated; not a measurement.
{"formula": "BaPdS2", "space_group": "Cmcm", "property": "point defect", "of": {"defect": "Ba on Pd's site"}, "method": {"name": "HSE06 supercell at one k-point, with the atoms held where r²SCAN+rVV10 left them after a search in PBEsol, and corrected for its size", "program": "VASP 6.6.1, with our DFT code for the band gap and the permittivities, and pydefect 0.10.1 for the correction", "known_error": "This sort of defect wasn't checked systematically, but donors' levels deeper than 0.1 eV were 0.3 eV from measured ones on average, and anion vacancies' 0.5 eV."}, "notes": ["VASP then ran HSE06 on one of the defect's structures and on the perfect cell, with the atoms held. Those are the states that were stable in r²SCAN or might become so, and the hybrid hasn't tested any other charge. The valence-band top is the perfect cell's highest level, moved by r²SCAN's step from its k-point to the true top, and the gap of 1.2 eV is HSE06's by our DFT code.", "An electron that might trap itself beside it wasn't sought. Only the nearest neighbours are listed, so longer bonds may be left out."], "caution": "Some of these results are doubtful; see the notes after them.", "structure": {"cell": {"a": 6.782, "b": 10.663, "c": 5.6}, "sites": [["Ba", "4c", 0, 0.3496, 0.25], ["Pd", "4a", 0, 0, 0], ["S", "8g", 0.2374, 0.0965, 0.25]], "relaxed_in": "r²SCAN+rVV10", "starting_structure": "a calculated one from the Materials Project"}, "values": {"host_band_gap_eV": 1.19, "stable_charges": [0], "transition_levels": []}, "ground_state": {"method": "r²SCAN+rVV10", "program": "our DFT code", "energy_above_hull_meV_per_atom": 15, "magnetic_order": "none"}, "notes_on_the_results": {"notes": ["Charges from +2 to −2 were calculated, in a supercell of 48 atoms whose images lie 10.7 Å apart. There, at one mean-value k-point, away from Γ, VASP relaxed 13 defect structures with PBEsol, and then, with r²SCAN+rVV10, the best at each charge that the defect held. A relaxation stops, often at its first step in the second functional, once it is predicted to gain under 4 meV more in the first or 8 meV in the second, and that gain is counted. One that runs out of steps may have up to 50 meV left. The size correction (after Kumagai and Oba) uses a static permittivity of 10 to 27 by axis, from our DFT code's perturbation theory with r²SCAN. That functional gives this crystal a direct gap of only 0.32 eV, so the permittivity is a rough one, from a coarse k-mesh that avoids the points of high symmetry.", "The defect is neutral at every Fermi level, with no level found in the gap. No positive state was found to be stable in the gap. No negative state was found to be stable in the gap.", "Counting from the valence-band top, the study from r²SCAN+rVV10's energies, in the same gap, has no level in the gap.", "At a charge of 0, it has 2 Pd at 2.88 to 3.56 Å, 6 S at 2.93 to 3.34 Å and 3 Ba at 3.57 to 3.71 Å, where Pd had 4 S at 2.37 Å and 2 Pd at 2.80 Å, and lies 1.6 Å off the site.", "The remaining notes are on the crystal's structure and ground state.", "In r²SCAN+rVV10, a gap as narrow as this crystal's is often half the real one, or less."]}, "run_times": {"this_property": ["Our DFT code, r²SCAN single point, 2 runs (8 atoms): 9 s (48 k-points) and 11 s (192 k-points) on 4 vCPUs (AMD EPYC).", "Our DFT code, r²SCAN single point with band energies, 3 runs (8 atoms): from 6 s (105 k-points, bands at 4 k-points) to 20 s (120 k-points, bands at 108 k-points) on 4 vCPUs (AMD EPYC), summing to 37 s.", "Our DFT code, HSE06 single point with band energies (8 atoms, 105 k-points, bands at 1 k-point): 78 s on 16 vCPUs (AMD EPYC).", "Our DFT code, r²SCAN DFPT permittivity and Born charges with their ground state (8 atoms, 48 k-points): 3.3 min on 4 vCPUs (AMD EPYC).", "Our DFT code, r²SCAN DFPT Γ-point phonons with their ground state (8 atoms, 48 k-points): 5.0 min on 16 vCPUs (AMD EPYC).", "pydefect, finite-size charge corrections, 15 runs: 2 to 4 s each on 4 vCPUs (Intel Xeon), summing to 35 s.", "Its runs, timed or not, include those on the perfect crystal, and the semilocal search for the defect's structures."]}}